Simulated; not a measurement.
{"formula": "LaCu2F8", "space_group": "C2", "property": "electric field gradients and quadrupole couplings", "method": {"name": "r²SCAN", "program": "dft", "known_error": "In our tests on 74 crystals, none a known magnet or with a U, 83 quadrupole couplings lay typically 10% from the measured ones, but small ones can be far off, and in four salts with nearly degenerate d orbitals Fe's Mössbauer splittings were mostly 1.6 to 3 times too large."}, "notes": ["The gradients are for atoms at rest. Vzz is the tensor's principal value of largest size. A coupling is the size of eQVzz/h, for the isotope's tabulated quadrupole moment Q (Stone, IAEA, INDC(NDS)-0833, 2021). A site's number counts its element's sites in the structure's order.", "The gradients are those of the magnetic state, whose order, uneven filling of the orbitals or slight distortion can give a site a gradient or an asymmetry that the structure's symmetry forbids. Where it makes a site's atoms differ, the largest is given. An NQR line leaves out the hyperfine field of that order, which would split it.", "The remaining notes are on the crystal's structure and ground state.", "Without a U, r²SCAN can turn an insulating oxide or halide with moments into a metal.", "r²SCAN can give a metal moments that are too large, or that the real one lacks, and can choose the wrong order."], "caution": "Some of these results are doubtful; see the notes after them.", "values": {"sites": {"La": {"Vzz_1e21_V_per_m2": -8.18, "asymmetry": 0.54, "isotope": "139La", "quadrupole_coupling_size_MHz": 40.7, "highest_NQR_line_MHz": 8.46}, "Cu": {"Vzz_1e21_V_per_m2": 7.65, "asymmetry": 0.13, "Vzz_axis": "towards a neighbouring F", "isotope": "63Cu", "quadrupole_coupling_size_MHz": 40.7, "highest_NQR_line_MHz": 20.4}, "F1": {"Vzz_1e21_V_per_m2": 11.6, "asymmetry": 0.22}, "F2": {"Vzz_1e21_V_per_m2": 10.5, "asymmetry": 0.52}, "F3": {"Vzz_1e21_V_per_m2": 9.49, "asymmetry": 0.97}, "F4": {"Vzz_1e21_V_per_m2": 11.6, "asymmetry": 0.41}}}, "structure": {"cell": {"a": 11.664, "b": 4.696, "c": 5.449, "beta": 107.34}, "sites": [["La", "2a", 0, 0, 0], ["Cu", "4c", 0.245, 0.0725, 0.7406], ["F", "4c", 0.093, 0.2082, 0.7108], ["F", "4c", 0.0981, 0.4367, 0.1945], ["F", "4c", 0.1861, 0.9106, 0.3925], ["F", "4c", 0.1888, 0.7661, 0.9247]], "relaxed_in": "r²SCAN", "starting_structure": "a calculated one from the Alexandria database"}, "ground_state": {"method": "r²SCAN", "program": "dft", "energy_above_hull_meV_per_atom": null, "magnetic_order": "ferromagnetic", "kind_of_order_is_decided_in_this_method": false}, "notes_on_the_results": {"notes": ["Among the atoms of Cu, Vzz lies along 2 different directions.", "By Löwdin's projections, Cu's d orbitals hold 8.95 electrons, and dxy + dx²−y² − (dxz + dyz)/2 − dz² is +0.31, with z along the axis of Vzz. These counts move charge from anions to cations, so they compare only between sites with like neighbours, and to about 0.03 electron. A positive imbalance makes Vzz more positive, but uneven p orbitals, which aren't counted, often outweigh it.", "At La, F1, F2, F3 and F4, a coarser mesh of k-points may change the gradient by up to a quarter, or by 0.04 × 10²¹ V/m² where it is small.", "Where the asymmetry is near 1, Vzz's sign and axis say little.", "The remaining notes are on the crystal's structure and ground state.", "The crystal's relaxation began in space group I222 with 11 atoms in the primitive cell, and didn't keep that symmetry.", "The magnetic order is undecided, since the lowest states are too close to rank with confidence.", "The ground state's Fermi level lies about 0.5 eV above a gap of about 0.4 eV, with 1 electron between them for every 11 atoms."]}, "run_times": {"this_property": ["r²SCAN single point with electric field gradients (22 atoms, 675 k-points, spin-polarised): 5.9 min on 16 vCPUs (Intel Xeon).", "r²SCAN single point with electric field gradients (22 atoms, 384 k-points, spin-polarised): 14 min on 4 vCPUs (Intel Xeon).", "r²SCAN single point (22 atoms, 384 k-points, spin-polarised): 19 min on 4 vCPUs (Intel Xeon).", "Together these used 3.7 vCPU-hours."]}}